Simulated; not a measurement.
{"formula": "LaZnPO", "space_group": "P4/nmm", "property": "point defect", "of": {"defect": "C on P's site"}, "method": {"name": "r²SCAN supercell at one k-point, searched from several starting structures in PBEsol, corrected for its size, and set against HSE06's band edges", "program": "VASP 6.6.1, with our DFT code for the band edges and the permittivity, and pydefect 0.10.1 for the correction", "known_error": "Twenty-four acceptors' levels were 0.26 eV from measured ones on average, and mostly too deep, and localised holes were up to 0.8 eV too deep; formation energies were 0.5 eV off for Schottky and Frenkel pairs, nearly all in halides, and a like calculation of neutral oxygen vacancies was 0.8 eV off."}, "notes": ["Charges from +1 to −1 were calculated, in a supercell of 64 atoms whose images lie 11.4 Å apart. There, at one mean-value k-point, away from Γ, VASP relaxed eight defect structures with PBEsol, and then, with r²SCAN, the best at each charge that the defect held. A relaxation stops, often at its first step in the second functional, once it is predicted to gain under 4 meV more in the first or 8 meV in the second, and that gain is counted. One that runs out of steps may have up to 50 meV left. The size correction (after Kumagai and Oba) uses a static permittivity of 19 to 26 by axis.", "O₂ is taken as no richer than at 1000 K and 1 bar, and all else is at 0 K.", "Only the nearest neighbours are listed, so longer bonds may be left out."], "caution": "Some of these results are doubtful; see the notes after them.", "values": {"host_band_gap_eV": 1.43, "stable_charges": [0, -1], "further_charges_may_be_stable": true, "transition_levels": [{"charges": "0/-1", "above_valence_band_eV": 0.47, "below_conduction_band_eV": 0.96, "kind": "hole localised at the defect"}], "formation_energy_with_fermi_level_at_valence_band_top_eV": {"0": 2.88, "-1": 3.35}, "formation_energy_with_fermi_level_in_mid_gap_eV": 2.63, "growth_for_these_energies": {"favours_the_defect": "most", "chemical_potentials_from_elements_at_0_K_eV": {"C": 0.0, "P": -1.36}, "in_equilibrium_with": ["elemental C", "solid La₂O₃ from the Materials Project", "solid LaP from the Materials Project", "solid LaZn₁₃ from the Materials Project"]}, "unpaired_electrons": {"0": 1, "-1": 0}}, "structure": {"origin_choice": 2, "cell": {"a": 4.028, "c": 8.94}, "sites": [["La", "2c", 0.25, 0.25, 0.3608], ["Zn", "2a", 0.75, 0.25, 0], ["P", "2c", 0.25, 0.25, 0.8388], ["O", "2b", 0.75, 0.25, 0.5]], "relaxed_in": "r²SCAN", "starting_structure": "a calculated one from the Materials Project"}, "ground_state": {"method": "r²SCAN", "program": "our DFT code", "energy_above_hull_meV_per_atom": 0, "magnetic_order": "none"}, "notes_on_the_results": {"notes": ["Aligned by the mean electrostatic potential, HSE06's valence-band top lies 0.29 eV below r²SCAN's, and its conduction-band bottom 0.22 eV above r²SCAN's, whose gap is 0.93 eV with the supercell's settings. Unless it is said below, a deep level stays put while those edges move, so its depth changes by that edge's shift.", "At the level (0/−1) the hole is localised on a single C (one with 4 La and 4 Zn neighbours). Its energy is taken from the orbital that it empties, in the distorted cell with that orbital filled, since r²SCAN would spread it out, and moves with the valence-band top from r²SCAN to HSE06. In our tests holes that spread this far over their neighbours came out 0.2 to 0.3 eV too deep in a cell of the usual size. It isn't known whether the defect can turn positive, since no starting structure put a second hole into the first one's distortion.", "At a charge of −1, it has 4 Zn at 2.14 Å and 4 La at 3.43 Å, where P had 4 Zn at 2.48 Å and 4 La at 3.36 Å. At a charge of 0 the defect has the localised hole. 37% of its orbital is on one C. The C's 4 bonds to Zn, of 2.14 Å, shorten by 0.03 Å, and its 4 bonds to La, of 3.43 Å, lengthen by 0.20 Å. The C moves 0.24 Å relative to those neighbours.", "The following capture's numbers are only for information, and aren't settled, since the carrier is loosely trapped, and in GaN such a one's emission came out 0.8 eV too low. At a charge of 0 the defect can capture an electron from the conduction-band bottom, which frees 0.96 eV. The atoms then move, by 2.2 amu^½ Å in mass-weighted distance, and give 0.38 eV to phonons, so the emission peaks at 0.58 eV. Of that relaxation, 0.14 eV is the correction for the cell's size, mostly for the ions' polarisation beyond it. The motion and its forces are only those within the cell. By the forces that set off that motion, the phonons' mean energy is 28 meV, and so the Huang–Rhys factor is 14. That makes the band 0.24 eV wide at half its height in the cold, and 0.35 eV at 300 K. The two states' parabolas cross 0.22 eV up, which is the classical barrier to capture without light. Any error in HSE06's gap passes into these energies.", "Much of the conduction-band bottom lies on La, whose 4f levels r²SCAN misplaces, so the defect's levels are less sure than usual.", "With the Fermi level at the valence-band top, the formation energy is 6.84 eV at a charge of +1. By these runs that charge is never stable, and in a larger cell the defect may not keep it.", "The remaining notes are on the crystal's structure and ground state.", "At its size, the gap in r²SCAN is typically 20 to 40% too narrow, by our tests, and can be under half the real one."]}, "run_times": {"this_property": ["Our DFT code, r²SCAN single point (8 atoms, 64 k-points): 7 s on 4 vCPUs (AMD EPYC).", "Our DFT code, HSE06 single point with band energies (8 atoms, 147 k-points, bands at 2 k-points): 52 s on 16 vCPUs (AMD EPYC).", "Our DFT code, r²SCAN single point with band energies (8 atoms, 128 k-points, bands at 4 k-points): 7 s on 4 vCPUs (AMD EPYC).", "Our DFT code, r²SCAN DFPT Γ-point phonons, permittivity and Born charges with their ground state (8 atoms, 144 k-points, 486-point k-mesh for the density and further k-points of its own for the field's response): 33 s on 16 vCPUs (AMD EPYC).", "pydefect, finite-size charge corrections, 11 runs: 2 to 4 s each on 4 vCPUs, summing to 26 s.", "Its runs, timed or not, include those on the perfect crystal, and any on an element, but not those behind its hull of competing phases."]}}